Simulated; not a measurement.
{"property": "XPS core-level shifts at a defect", "host": "α-Al₂O₃", "formula": "Al2O3", "space_group": "R-3c", "defect": "F on a site of O next to Zn on a site of Al", "symbol": "F_O–Zn_Al(0)", "charge": 0, "series": ["Core-level shifts of F in α-Al₂O₃", "Core-level shifts of Zn in α-Al₂O₃", "Core-level shifts of the host's atoms around a guest on a site of O next to Zn on a site of Al in α-Al₂O₃"], "method": "Every value is calculated by DFT, and not measured, in the plane-wave PAW program VASP 6.6.1. The cell has 190 sites, on a lattice from r²SCAN in our DFT code, with one mean-value k-point, a cutoff of 410 eV, a finer grid for the density than usual and the PAW files Al_GW, F, O and Zn. The start is the lowest state of this charge in an earlier search of many sites, shapes and spins, in r²SCAN and HSE06. Its relaxation is in the meta-GGA r²SCAN, as a closed shell. That state's bonds, charges and core levels are used to choose at most three atoms, within 5.5 Å of the defect. On that structure, r²SCAN, the screened hybrid HSE06 and the GGA PBEsol give each one's binding energy as the difference of two total energies (ΔSCF), without and with a whole core hole. Its electron leaves the cell, the valence electrons relax, and the atoms and the other core electrons are held. The hole has no spin, and there is no spin–orbit coupling. Such an energy holds a constant of the PAW file, so only its shift is given, from a reference in the same supercell. Our own code aligns each cell with the perfect one by its far atoms' core levels, and takes out the potential of a charged defect's images, as Kumagai and Oba's point charges (Phys. Rev. B 89, 195205) in the crystal's calculated static permittivity. Bader charges are from critic2, with the smooth valence density summed in the whole density's basins, so they can differ from all-electron ones. The warm-ups start from neutral atoms' density, which in a charged cell draws a harmless warning from VASP's mixer (BRMIX).", "definitions": "A positive shift is to a higher binding energy. It's that between two peaks of one sample, with one Fermi level, in the limit of few defects. A defect that moves the Fermi level also moves all the peaks together, which isn't counted. A charged defect's own potential is counted, with no screening by free carriers or by a nearby defect of the other sign. The initial-state part is from the Kohn–Sham core level in the ground state, and the screening part is the rest, which is negative where the electrons screen the hole better than at the reference. The final state is the one that an SCF with a closed shell reached, and there are no satellites, widths or intensities. Few atoms lie beside a dilute defect, so a shift doesn't show that its peak could be seen. A small v is a vacancy.", "lab_check": "This method missed its lab check, whose mark was a mean miss of 25%. On 36 shifts of a host's atom with one or two known bonds changed, r²SCAN's mean miss was 0.63 eV, or 56% of the measured shifts' mean size (59% in HSE06 and 52% in PBEsol). Of the 34 that were measured at 0.3 eV or more, it gave 33 the right sign and 1 almost no shift, but it gave the smaller shift of Si–H in silicon the wrong sign. All are lines of O, C, Si, Ge or As, so no metal's line was checked, and none was measured at a lone defect in a bulk crystal. They are of the same bond at a surface, at an interface or in a film, where its strain, screening and charge differ. Our shift was too large in 13 of the 14 where our defect was charged (mostly O–H), and too small in 15 of the 22 where it was neutral. On 6 shifts between two forms of a guest, mostly in heavily doped or implanted samples, r²SCAN's mean miss was 2.55 eV (89%), with every sign right. Most of that miss is from two shifts in SiO₂ between forms of opposite charge, which it made about 2.5 times too large.", "known_error": "In our tests in r²SCAN, a cell about twice as large moved 35 shifts at 16 charged defects by a mean 0.02 eV (1.5% of their mean size) and at most 0.08, and 12 shifts at 6 neutral ones by a mean 0.04 eV (6%) and at most 0.15, at a deep defect in silicon. A cutoff of 600 eV with harder PAW files for the light elements moved 20 shifts by a mean 0.01 eV (0.7%). Like atoms' core levels in the perfect cells differ by up to 0.04 eV, and mostly by under 0.01, so a shift of under 0.1 eV means little. Searching 61 defects again, with three times the random moves, found a lower state at 7 of their 183 stable charges (4%).", "notes": ["In our tests on a few gas molecules, the frozen core of this PAW file for Al put two Al 2p shifts a mean 0.15 eV (12%) off all-electron ΔSCF's in PySCF."], "lines": [{"line": "F 1s", "atom": "F1", "which": "the defect's own F", "neighbours_in_r²SCAN": "3 Al at 1.89 to 2.15 Å and 1 Zn at 2.36 Å", "Bader_charge_in_r²SCAN_e": -0.93, "against": "the line of F_O(+1) in the same crystal", "shift_eV": {"r²SCAN": -0.75, "HSE06": -0.72, "PBEsol": -0.75}, "agreement_between_methods": "The three methods agree on the sign. They span 0.03 eV, or 4% of their mean size.", "parts_in_r²SCAN_eV": {"initial_state": -0.77, "screening": 0.02}, "alignment_and_images_included_in_r²SCAN_eV": -0.37, "reference_sites_in_r²SCAN": [{"neighbours": "4 Al at 1.94 to 2.18 Å", "Bader_charge_e": -0.94}]}, {"line": "Zn 2p", "atom": "Zn2", "which": "the defect's own Zn", "neighbours_in_r²SCAN": "5 O at 1.89 to 2.22 Å and 1 F at 2.36 Å", "Bader_charge_in_r²SCAN_e": 1.35, "against": "the line of Zn_Al(-1) in the same crystal", "shift_eV": {"r²SCAN": 0.75, "HSE06": 0.75, "PBEsol": 0.73}, "agreement_between_methods": "The three methods agree on the sign. They span 0.02 eV, or 3% of their mean size.", "parts_in_r²SCAN_eV": {"initial_state": 0.8, "screening": -0.05}, "alignment_and_images_included_in_r²SCAN_eV": 0.34, "reference_sites_in_r²SCAN": [{"neighbours": "6 O at 1.94 to 2.19 Å", "Bader_charge_e": 1.35}]}, {"line": "Al 2p", "atom": "Al3", "which": "the Al whose bonds the defect changes most, or one of several such, which is on or near a site of its own, 1.9 Å from the nearest part of the defect", "neighbours_in_r²SCAN": "5 O at 1.84 to 1.95 Å and 1 F at 1.89 Å", "Bader_charge_in_r²SCAN_e": 2.53, "against": "the line of Al in the perfect crystal", "shift_eV": {"r²SCAN": 0.43, "HSE06": 0.43, "PBEsol": 0.4}, "agreement_between_methods": "The three methods agree on the sign. They span 0.03 eV, or 7% of their mean size.", "parts_in_r²SCAN_eV": {"initial_state": 0.38, "screening": 0.05}, "alignment_and_images_included_in_r²SCAN_eV": -0.03, "reference_sites_in_r²SCAN": [{"neighbours": "6 O at 1.86 to 1.97 Å", "Bader_charge_e": 2.52}]}], "structure_in_r²SCAN": {"shape": "One F lies on a 4-fold site of O, with 3 Al at 1.89 to 2.15 Å and 1 Zn at 2.36 Å. One Zn lies on a 6-fold site of Al, with 5 O at 1.89 to 2.22 Å and 1 F at 2.36 Å. Those two atoms are 2.36 Å apart.", "largest_force_eV_per_Å": 0.03, "triplet_above_the_closed_shell_at_this_structure_and_k_point_eV": 7.03, "nearest_and_most_shifted_atoms": {"columns": "atom, x, y and z (Å from the defect's middle), Bader charge (e), and initial-state shift (eV; Al 2p, F 1s, O 1s and Zn 2p) from its own site in the perfect crystal, or for one of the defect's own atoms from its reference", "rows": ["F1 0.845 0.003 0.822 -0.93 -0.77", "Zn2 -0.845 -0.003 -0.822 +1.35 +0.80", "Al3 1.656 -1.469 1.684 +2.53 +0.38", "O4 -2.628 0.108 -1.448 -1.59 -0.25", "O5 0.015 -1.616 -1.418 -1.59 -0.17", "O6 0.238 1.473 -1.430 -1.59 -0.05", "Al7 1.652 1.450 -0.168 +2.53 +0.34", "Al8 -0.889 -0.019 2.092 +2.52 +0.13", "O9 -1.520 1.256 0.825 -1.63 -0.27", "O10 -1.499 -1.308 0.848 -1.63 -0.31", "O11 2.333 -0.142 2.935 -1.68 +0.12", "O12 0.148 -1.368 2.910 -1.68 +0.15", "O13 2.322 0.104 -1.395 -1.68 +0.12", "O14 -0.052 1.440 2.910 -1.68 +0.04", "O15 3.240 1.253 0.754 -1.68 +0.09", "O16 3.241 -1.288 0.768 -1.68 +0.11", "O17 2.325 -2.679 2.949 -1.68 +0.18", "O18 -4.672 1.390 -1.401 -1.68 -0.25"]}, "references": {"F_O(+1)": "One F lies on a 4-fold site of O, with 4 Al at 1.94 to 2.18 Å.", "Zn_Al(-1)": "One Zn lies on a 6-fold site of Al, with 6 O at 1.94 to 2.19 Å."}, "primitive_cell_Å": ["-4.7596 0.0000 0.0000", "2.3798 -4.1219 0.0000", "-2.3798 1.3740 4.3321"], "supercell_matrix": [[-2, -3, -1], [0, 2, -1], [3, 0, -1]], "nearest_image_Å": 12.7}, "run_times": ["r²SCAN relaxation in VASP, with core levels and a triplet's single point, 3 runs (190 atoms): 517 to 609 s each on 16 vCPUs (AMD EPYC).", "r²SCAN relaxation of the perfect cell in VASP, with core levels (190 atoms): 185 s on 16 vCPUs (Intel Xeon).", "r²SCAN single point in VASP, and its Bader charges in critic2, 4 runs (190 atoms): 348 to 540 s each on 16 vCPUs (AMD EPYC, Intel Xeon).", "r²SCAN single points without a core hole and with each, in VASP, from a semilocal warm-up, 5 runs (190 atoms): 323 to 763 s each on 16 vCPUs (AMD EPYC, Intel Xeon).", "HSE06 single point without a core hole, in VASP, from a semilocal warm-up, 4 runs (190 atoms): 898 to 1,153 s each on 16 vCPUs (AMD EPYC, Intel Xeon).", "HSE06 single point with a core hole, in VASP, from a semilocal warm-up, 7 runs (190 atoms): 886 to 1,224 s each on 16 vCPUs (AMD EPYC, Intel Xeon).", "PBEsol single points without a core hole and with each, in VASP, from a semilocal warm-up, 5 runs (190 atoms): 172 to 628 s each on 16 vCPUs (AMD EPYC, Intel Xeon).", "PBEsol single point without a core hole, in VASP, from a semilocal warm-up (190 atoms): 137 s on 16 vCPUs (AMD EPYC)."]}